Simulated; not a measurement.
{"formula": "SrAg2Ge2", "space_group": "I4/mmm", "property": "Bader charges", "method": {"name": "r²SCAN, with Bader's analysis of the density", "program": "our DFT code", "known_error": "In our tests on over 100 crystals, our DFT code's and VASP's mean charges of an element differed by 0.01 e in the median, and by about 0.3 e at most, in perchlorates, where our DFT code's match a calculation with all the electrons."}, "notes": ["A Bader charge is not an oxidation state: in a salt it's usually smaller, and in an alloy it also counts how the atoms share the space.", "Our own script averages the atoms' charges, and gives any maximum of the density on a bond between two like atoms of a non-metal or metalloid to those atoms.", "Electrons between the atoms, as in an electride, count as an atom's unless the density has a maximum there."], "values": {"mean_charges_e": {"Sr": 1.41, "Ag": -0.26, "Ge": -0.45}, "mean_basin_volumes_Å3": {"Sr": 19.1, "Ag": 21.4, "Ge": 22.7}}, "structure": {"cell": {"a": 4.469, "c": 10.767}, "sites": [["Sr", "2a", 0, 0, 0], ["Ag", "4d", 0, 0.5, 0.25], ["Ge", "4e", 0, 0, 0.3861]], "relaxed_in": "r²SCAN", "starting_structure": "a measured one from the Crystallography Open Database"}, "ground_state": {"method": "r²SCAN", "program": "our DFT code", "energy_above_hull_meV_per_atom": 0, "magnetic_order": "none"}, "run_times": {"this_property": ["Our DFT code, r²SCAN single point with Bader charges (5 atoms, 864 k-points): 14 s on 4 vCPUs (AMD EPYC)."]}}